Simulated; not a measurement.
{"formula": "K2Co(C2O4)2·6H2O", "space_group": "P2_1/c", "property": "orbital make-up of the electronic states", "method": {"name": "r²SCAN+U+rVV10 (U = 2.3 eV on Co), with Löwdin's projections of the states", "program": "our DFT code", "known_error": "In our tests on eleven compounds of Cr to Ni, VASP's U, which acts on other orbitals than our DFT code's, gave the d states 1 to 9 points more of the valence edge, in one made the lowest empty state another band's, and moved the d states' centre up by up to 0.4 eV and the anion's p down by up to 0.6 in the five where those were compared, while another choice of orbitals often changes a share by 10 to 60% of itself."}, "notes": ["Our DFT code projects the states on free atoms' orbitals, made orthogonal by Löwdin's method, and our own script averages over energy, so counts and shares are approximate.", "A shell's centre is the mean energy of the middle 80% of its filled states, over all its element's atoms, and its marks are the means around their 10% and 90% points. Its count includes its share of the bonds, so a formally empty shell has one too.", "Energies are from the valence-band top, and states are counted down to −12 eV, or −17 for K 3p. A shell may have gaps between its marks, so its centre is a mean and needn't be a level. Weight in a distant band can pull a mark far out, and the centre too.", "The U lowers the filled states of the shell that it acts on and raises the empty ones, so these figures depend on its size.", "The shares of the highest filled and the lowest empty state are means over any states that are degenerate with them. Those within 0.3 eV can differ, since a flatter band nearby can outweigh that state.", "The rest of the states lies in shells that aren't named, such as most elements' outer s, or in no orbital, as between the atoms. Most metals' empty p shells aren't projected on, so their neighbours' counts and shares take in part of that weight.", "The remaining notes are on the crystal's structure and ground state.", "In our tests on oxides, the gap in r²SCAN with a U missed measured ones by 0.5 eV on average, and was about as often too wide as too narrow.", "r²SCAN+U+rVV10 can choose the wrong magnetic order, or give one to a crystal that really has none."], "caution": "Some of these results are doubtful; see the notes after them.", "structure": {"cell": {"a": 8.613, "b": 6.666, "c": 13.172, "beta": 119.54}, "sites": [["K", "4e", 0.3141, 0.1598, 0.3769], ["Co", "2a", 0, 0, 0], ["H", "4e", 0.0665, 0.5074, 0.2719], ["H", "4e", 0.0605, 0.5706, 0.156], ["H", "4e", 0.2234, 0.2132, 0.618], ["H", "4e", 0.3307, 0.0866, 0.1487], ["H", "4e", 0.4083, 0.4981, 0.2362], ["H", "4e", 0.4224, 0.5862, 0.3519], ["C", "4e", 0.2315, 0.6689, 0.0435], ["C", "4e", 0.2568, 0.6952, 0.4571], ["O", "4e", 0.0077, 0.0211, 0.6885], ["O", "4e", 0.1191, 0.7289, 0.072], ["O", "4e", 0.1653, 0.5352, 0.4262], ["O", "4e", 0.2178, 0.147, 0.1379], ["O", "4e", 0.3234, 0.5131, 0.0805], ["O", "4e", 0.365, 0.7493, 0.4258], ["O", "4e", 0.4745, 0.0136, 0.8213]], "relaxed_in": "r²SCAN+U+rVV10 (U = 2.3 eV on Co)", "starting_structure": "a calculated one from the Materials Project"}, "values": {"filled_shells": {"K 3p": {"electrons_per_atom": 6.0, "centre_eV": -11.57, "lower_mark_eV": -11.6, "upper_mark_eV": -11.5}, "Co 3d": {"electrons_per_atom": 7.2, "centre_eV": -1.98, "lower_mark_eV": -5.0, "upper_mark_eV": -0.1}, "H 1s": {"electrons_per_atom": 0.4, "centre_eV": -7.4, "lower_mark_eV": -8.3, "upper_mark_eV": -4.4}, "C 2p": {"electrons_per_atom": 1.9, "centre_eV": -6.8, "lower_mark_eV": -11.1, "upper_mark_eV": -3.1}, "O 2p": {"electrons_per_atom": 4.9, "centre_eV": -3.96, "lower_mark_eV": -7.8, "upper_mark_eV": -1.3}}, "shares_within_0.3_eV_of_the_valence_band_top_percent": {"Co 3d": 62, "O 2p": 35, "C 2p": 1, "the rest": 2}, "shares_within_0.3_eV_of_the_conduction_band_bottom_percent": {"C 2p": 46, "O 2p": 45, "H 1s": 2, "the rest": 6}, "shares_of_the_highest_filled_state_percent": {"O 2p": 71, "Co 3d": 27, "the rest": 2}, "shares_of_the_lowest_empty_state_percent": {"C 2p": 46, "O 2p": 43, "H 1s": 3, "the rest": 9}, "other_spins_edge_below_the_valence_band_top_eV": 0.1, "other_spins_edge_above_the_conduction_band_bottom_eV": 0.01, "top_and_bottom_have_opposite_spins": false}, "ground_state": {"method": "r²SCAN+U+rVV10", "program": "our DFT code", "energy_above_hull_meV_per_atom": 39, "magnetic_order": "ferromagnetic", "kind_of_order_is_decided_in_this_method": false}, "notes_on_the_results": {"notes": ["What a shell has below the lowest energy that is counted, as in the 2s bands of N, O and F, is left out, so its count can be short. That limit may run through a band here, so the marks and centres of C 2p may depend on it.", "The highest energy at which K 3p holds most of the states is −11.45 eV, and the next band begins 0.25 eV above that.", "The remaining notes are on the crystal's structure and ground state.", "The magnetic order is undecided, since the lowest states are too close to rank with confidence.", "The electrons with a U may settle in several states, and this is the lowest that a search found in this cell."]}, "run_times": {"this_property": ["Our DFT code, r²SCAN+U+rVV10 single point with density of states (66 atoms, 36 k-points, 315-point k-mesh for the density of states, spin-polarised): 14 min on 16 vCPUs (AMD EPYC)."]}}